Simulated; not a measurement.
{"formula": "Sr6N3BrF2", "space_group": "P-3m1", "property": "band gap", "method": {"name": "HSE06, without phonons or spin–orbit coupling, but for the values that name the coupling", "program": "dft", "known_error": "In our tests on 150 semiconductors to which it gave 1 to 4 eV, HSE06 missed the measured gap by 0.3 eV on average, and was up to about 1 eV too narrow in ionic ones."}, "values": {"band_gap_eV": 2.61, "gap_type": "indirect", "valence_top_at": "M", "conduction_bottom_at": "Γ", "least_direct_gap_eV": 2.74, "least_direct_gap_at": "Γ", "band_gap_with_spin_orbit_eV": 2.6}, "structure": {"cell": {"a": 3.828, "c": 19.527}, "sites": [["Sr", "2c", 0, 0, 0.2402], ["Sr", "2d", "1/3", "2/3", 0.0693], ["Sr", "2d", "1/3", "2/3", 0.6212], ["N", "1a", 0, 0, 0], ["N", "2d", "1/3", "2/3", 0.3095], ["Br", "1b", 0, 0, 0.5], ["F", "2d", "1/3", "2/3", 0.8452]], "relaxed_in": "r²SCAN", "starting_structure": "a calculated one, made by putting other elements into a structure from the Materials Project or the Crystallography Open Database and relaxing it with the learned potential PET-OMat"}, "ground_state": {"method": "r²SCAN", "program": "dft", "energy_above_hull_meV_per_atom": 6, "band_gap_eV": 1.99, "magnetic_order": "none"}, "notes_on_the_results": {"notes": ["The gap with spin–orbit coupling is HSE06's, less the 0.01 eV that the coupling takes from the gap in r²SCAN on this structure."]}, "run_times": {"this_property": ["HSE06 single point with band energies (12 atoms, 36 k-points, bands at 3 k-points): 12 s on 16 vCPUs (AMD EPYC).", "r²SCAN+SOC single point with band energies (12 atoms, 36 k-points, with a search for the band edges over many further k-points): 17 s on 16 vCPUs (Intel Xeon).", "Together these used 7.7 vCPU-minutes.", "Of these, the runs added for a study of the band edges with spin–orbit coupling (methods run: r²SCAN+SOC) used 4.5 vCPU-minutes.", "A calculation may also rest on runs that weren't added for it."]}}